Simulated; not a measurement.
{"material": "amorphous Ta₂O₅", "defect": "holes trapped by the film itself, singly and as a closed-shell pair", "method": "These results are calculated by density functional theory, in the hybrid HSE06 unless a key names another functional. The film is modelled by 6 periodic cells, with no surface, which were chosen from 8 for a low energy and a wide gap. First the learned potential PET-MAD-S 1.6 quenched them from the melt at about 70 K/ps, with springs to keep hot anions from pairing. r²SCAN then aged each by keeping whichever of over 100 local disturbances lowered it, and r²SCAN+rVV10 relaxed it to zero stress. Plain r²SCAN then relaxed its atoms once more. Each site is one cell, with the deepest trap that was found in it at each charge. A pair can lie elsewhere than a single carrier, or switch several bonds, so U needn't be one trap's. Our plane-wave PAW DFT code relaxed each charge at fixed volume and spin, first in r²SCAN (500 eV) from distorted starts and from the neighbouring charges' structures, and then in HSE06 (450 eV) from the best of those, at Γ. Spin–orbit coupling and zero-point motion are left out. Charged cells have Kumagai and Oba's correction, and vertical levels that of Gake et al., both in our own code, with the film's dielectric constants from perturbation theory in r²SCAN, at Γ in one to three of its cells.", "known_error": "In our tests, mostly on vacancies, H and main-group guests in oxides and nitrides, a site's thermodynamic level in HSE06 moved by 0.05 eV in VASP at the same structures (root mean square), by 0.2 in a cell four times as large, and by 0.2 with 60% more starts, which moved a mean of six sites by 0.1. Most hardly moved, and a few by 1 eV or more. Those starts moved HSE06's vertical levels by 0.4 eV, and formation energies in both HSE06 and r²SCAN by 0.2, apart from two sites in Si₃N₄. Where we compared them, HSE06's gaps of such cells lay from about 1.5 eV under measured ones (SiO₂ and AlN) to about 1 over (Nb₂O₅), so whether a level near an edge is in a real film's gap isn't settled.", "check_against_measurements": "In HSE06, eleven vertical levels in amorphous oxides were 0.9 eV from measured absorption, photoemission and detrapping energies (root mean square), which misses our bar of 0.6, though an absorption also has the attraction that these leave out. The error in a change was 1.2 eV, against 2.1 for predicting none. HSE06's thermodynamic levels in two silicate glasses failed against redox potentials in melts: under 80% of pairs were in order, and changes were worse than predicting none. A melt compensates each charge and these cells don't, and the errors follow the defect's charge, by about 1 eV for each unit.", "definitions": "A level is the Fermi level at which two relaxed charges are equal in energy, whatever barrier lies between them. A vertical level keeps the atoms of its first charge, and has no attraction between electron and hole. Each method's edges are its own highest filled and lowest empty levels of the same cell with nothing added. They can be tail states, and they and the film's own traps can lie on the miscoordinated atoms that a fast quench leaves. U is the level at which a charge gains an electron less that at which it loses one. A carrier counts as spread if under about half of it lies in a sphere of 15 atoms' volume. So small a cell can't hold a shallow, hydrogen-like state. A state with no unpaired electron is spin-restricted. Each method has its own state of each charge, which is the lowest that it found, except that one with a spread carrier has to be 0.7 eV lower to count. Charges that weren't tried can be lower, as the film itself can trap further carriers. A bond is any contact within 0.45 Å of the covalent radii's sum that no third atom bridges at over 80°. An atom's spin or share is that in its Voronoi cell.", "charges_tried": ["+2", "+1", "0"], "site": "6 of 6", "the_host_cells_atoms_by_number_of_bonds_in_r2scan": {"O": {"2": 54, "3": 21}, "Ta": {"4": 1, "5": 9, "6": 18, "7": 2}}, "structure_before_relaxing_made_from_the_r2scan_host": {"lattice_angstrom": [[11.771, -0.259, -0.158], [-0.258, 11.714, 0.072], [-0.147, 0.063, 10.835]], "positions_angstrom": {"O1": [6.88, 5.65, 2.78], "O2": [3.8, 0.93, 8.19], "O3": [10.75, 1.14, 3.87], "O4": [6.19, 8.53, 7.12], "O5": [8.62, 11.17, 3.33], "O6": [0.07, 5.25, 7.31], "O7": [11.25, 5.93, 4.68], "O8": [5.7, 2.17, 9.89], "O9": [7.59, 6.25, 7.73], "O10": [4.79, 5.9, 7.98], "O11": [0.36, 3.97, 9.86], "O12": [8.88, 4.71, 0.42], "O13": [8.34, 9.63, 6.53], "O14": [4.68, 4.22, 3.54], "O15": [10.03, 8.7, 3.91], "O16": [6.92, 3.32, 1.42], "O17": [3.72, 3.0, 0.75], "O18": [0.02, 7.33, 10.18], "O19": [7.99, 8.76, 2.0], "O20": [2.47, 4.02, 6.28], "O21": [2.38, 10.32, 9.46], "O22": [5.54, 10.63, 3.24], "O23": [1.29, 1.76, 7.26], "O24": [2.24, 11.01, 6.67], "O25": [1.93, 5.25, 3.95], "O26": [4.18, 1.75, 5.39], "O27": [5.2, 10.63, 8.81], "O28": [0.22, 9.36, 5.98], "O29": [8.71, 3.28, 3.51], "O30": [5.91, 9.42, 0.52], "O31": [2.63, 3.12, 8.89], "O32": [11.24, 0.87, 9.79], "O33": [4.19, 6.58, 5.5], "O34": [7.0, 7.18, 4.82], "O35": [10.67, 11.43, 1.7], "O36": [6.95, 1.12, 4.34], "O37": [3.32, 9.97, 1.47], "O38": [2.08, 2.46, 3.25], "O39": [4.24, 0.28, 0.14], "O40": [1.94, 1.11, 10.06], "O41": [7.75, 3.27, 7.35], "O42": [1.88, 0.48, 1.67], "O43": [-0.07, 3.37, 5.35], "O44": [5.27, 11.01, 6.23], "O45": [9.28, 1.61, 5.73], "O46": [8.77, 1.92, 9.84], "O47": [9.37, 9.86, 0.3], "O48": [9.12, 7.62, 10.1], "O49": [10.74, 8.2, 1.55], "O50": [4.25, 6.86, 3.08], "O51": [7.81, 0.35, 7.66], "O52": [9.7, 5.87, 2.59], "O53": [6.9, 6.97, 10.6], "O54": [10.74, 9.3, 8.57], "O55": [1.86, 6.74, 6.01], "O56": [1.03, 7.52, 3.08], "O57": [8.87, 1.57, 1.63], "O58": [0.51, 10.06, 0.28], "O59": [6.21, 4.84, 5.71], "O60": [0.43, 10.75, 3.52], "O61": [9.99, 5.4, 8.98], "O62": [2.64, 8.86, 4.65], "O63": [4.86, 3.24, 7.58], "O64": [4.79, 1.31, 2.74], "O65": [1.16, 0.84, 4.98], "O66": [9.68, 7.58, 6.49], "O67": [11.65, 2.16, 1.5], "O68": [6.76, 0.35, 0.83], "O69": [10.55, 11.29, 6.5], "O70": [6.91, 4.48, 9.39], "O71": [3.49, 8.67, 7.61], "O72": [2.02, 6.32, 8.67], "O73": [3.15, 11.3, 4.21], "O74": [10.78, 2.15, 7.67], "O75": [7.52, 9.66, 9.23], "Ta76": [7.51, 8.73, 10.9], "Ta77": [8.28, 4.61, 2.24], "Ta78": [7.33, 2.0, 0.21], "Ta79": [5.55, 5.86, 4.2], "Ta80": [9.51, 9.79, 2.37], "Ta81": [8.82, 1.89, 7.7], "Ta82": [6.67, 10.31, 7.66], "Ta83": [0.74, 2.27, 9.05], "Ta84": [7.74, 7.66, 6.42], "Ta85": [3.79, 2.84, 2.63], "Ta86": [1.61, 10.39, 4.97], "Ta87": [8.26, 5.8, 9.72], "Ta88": [5.14, 0.19, 4.53], "Ta89": [2.67, 7.04, 4.08], "Ta90": [10.46, 1.18, 0.57], "Ta91": [0.7, 1.01, 3.05], "Ta92": [11.39, 1.3, 5.82], "Ta93": [3.27, 2.45, 6.86], "Ta94": [0.82, 4.99, 5.5], "Ta95": [3.26, 6.86, 7.36], "Ta96": [0.15, 5.69, 9.08], "Ta97": [8.71, 1.35, 3.82], "Ta98": [3.45, 10.6, 8.03], "Ta99": [10.39, 9.36, 6.75], "Ta100": [3.81, 2.0, 9.96], "Ta101": [5.1, 10.8, 1.44], "Ta102": [10.8, 8.6, 10.43], "Ta103": [10.94, 7.14, 3.25], "Ta104": [6.14, 4.61, 7.6], "Ta105": [2.13, 10.98, 0.42]}}, "gap_in_hse06_ev": 4.88, "gap_in_r2scan_ev": 3.79, "levels": [{"charges": "+2/+1", "above_valence_edge_in_hse06_ev": 2.26, "below_conduction_edge_in_hse06_ev": 2.62, "above_valence_edge_in_r2scan_ev": 1.28}, {"charges": "+1/0", "above_valence_edge_in_hse06_ev": 1.15, "below_conduction_edge_in_hse06_ev": 3.73, "above_valence_edge_in_r2scan_ev": 0.5}, {"charges": "+2/0", "above_valence_edge_in_hse06_ev": 1.7, "below_conduction_edge_in_hse06_ev": 3.17, "above_valence_edge_in_r2scan_ev": 0.89}], "vertical_levels": [{"from_charge": "+1", "to_charge": "0", "above_valence_edge_in_hse06_ev": 3.09, "below_conduction_edge_in_hse06_ev": 1.79}], "u_by_charge_in_hse06_ev": {"+1": -1.11}, "states_in_hse06": [{"charge": "+2", "unpaired_electrons": 0, "carriers": "bound", "lowest_of_the_charges_tried_at_fermi_levels": "below 1.70 eV", "correction_included_in_hse06_ev": 0.22, "new_bonds_between_anions": ["O56–O60 at 1.44 Å"], "trapped_pairs": [{"what": "two holes, in a new bond", "mainly_on": [{"atom": "O56", "bonds": "O at 1.44, Ta at 2.07, Ta at 2.20 Å"}, {"atom": "O60", "bonds": "O at 1.44, Ta at 2.17, Ta at 2.20 Å"}]}], "other_minima": [{"uncorrected_energy_over_this_in_hse06_ev": 0.38, "unpaired_electrons": 0}], "unpaired_electrons_tried_in_either_method": [0], "starts": {"HSE06": 2, "r²SCAN": 11}, "largest_force_ev_per_angstrom": 0.031, "relaxed_positions_of_atoms_that_moved_over_0.15_angstrom": {"O3": [10.7, 1.33, 3.81], "O5": [8.5, 11.21, 3.44], "O7": [11.42, 6.11, 4.66], "O10": [4.88, 5.85, 8.11], "O11": [0.25, 3.85, 9.74], "O12": [8.97, 5.05, 0.44], "O15": [9.86, 8.74, 3.96], "O16": [7.13, 3.4, 1.31], "O18": [0.21, 7.17, 10.34], "O19": [7.97, 8.79, 1.84], "O24": [2.31, 10.86, 6.68], "O25": [1.94, 5.45, 3.89], "O26": [4.11, 1.66, 5.52], "O28": [0.17, 9.51, 6.02], "O32": [11.13, 0.68, 9.68], "O33": [4.32, 6.54, 5.62], "O35": [10.76, 11.26, 2.02], "O36": [6.89, 1.27, 4.29], "O38": [1.94, 2.66, 3.15], "O39": [4.13, 0.31, 0.26], "O40": [1.82, 1.12, 10.25], "O42": [1.79, 0.2, 2.04], "O43": [0.08, 3.33, 5.34], "O44": [5.42, 11.02, 6.1], "O46": [8.69, 1.69, 9.78], "O47": [9.15, 10.47, 0.44], "O48": [9.16, 7.83, 10.19], "O50": [4.43, 6.96, 3.23], "O51": [7.79, 0.34, 7.5], "O52": [9.72, 6.03, 2.75], "O53": [6.87, 7.14, 10.32], "O54": [10.9, 9.19, 8.67], "O55": [1.99, 6.65, 6.12], "O56": [1.21, 7.85, 3.13], "O57": [8.88, 1.43, 1.54], "O60": [0.73, 9.16, 3.46], "O61": [10.06, 5.6, 8.96], "O62": [2.81, 8.84, 4.88], "O64": [4.66, 1.49, 2.85], "O65": [0.84, 0.39, 4.71], "O67": [11.5, 1.84, 1.19], "O68": [6.63, 0.41, 0.89], "O70": [7.09, 4.49, 9.4], "O71": [3.5, 8.61, 7.81], "O75": [7.57, 9.82, 9.17], "Ta76": [7.44, 8.86, 10.77], "Ta77": [8.39, 4.74, 2.22], "Ta79": [5.69, 5.87, 4.26], "Ta80": [9.36, 9.87, 2.47], "Ta83": [0.64, 2.13, 9.01], "Ta85": [3.73, 3.01, 2.62], "Ta89": [2.9, 7.07, 4.3], "Ta90": [10.22, 0.56, 0.42], "Ta91": [0.57, 1.35, 2.85], "Ta95": [3.35, 6.8, 7.51], "Ta98": [3.41, 10.55, 8.17], "Ta102": [10.99, 8.4, 10.46], "Ta103": [10.96, 7.33, 3.32]}}, {"charge": "+1", "unpaired_electrons": 1, "carriers": "bound", "correction_included_in_hse06_ev": 0.02, "atoms_with_most_spin": [{"atom": "O56", "spin": 0.67, "bonds": "Ta at 2.04, Ta at 2.08 Å"}, {"atom": "O25", "spin": 0.3, "bonds": "Ta at 1.94, Ta at 2.01 Å"}], "other_minima": [{"uncorrected_energy_over_this_in_hse06_ev": 0.24, "unpaired_electrons": 1}], "unpaired_electrons_tried_in_either_method": [1], "starts": {"HSE06": 6, "r²SCAN": 12}, "largest_force_ev_per_angstrom": 0.025, "relaxed_positions_of_atoms_that_moved_over_0.15_angstrom": {"O15": [10.08, 8.54, 3.9], "O19": [8.26, 8.74, 2.07], "O29": [8.56, 3.22, 3.53], "O30": [6.05, 9.34, 0.63], "O35": [10.68, 11.59, 1.59], "O36": [6.96, 0.94, 4.37], "O37": [3.37, 9.89, 1.31], "O42": [1.85, 0.32, 1.76], "O44": [5.1, 10.99, 6.3], "O47": [9.56, 9.79, 0.37], "O49": [11.0, 8.15, 1.58], "O53": [7.05, 6.91, 10.8], "O56": [1.04, 7.02, 2.87], "O60": [0.0, 10.76, 3.54], "O62": [2.22, 8.87, 4.26], "O64": [4.74, 1.43, 2.9], "O75": [7.59, 9.71, 9.38], "Ta76": [7.67, 8.68, 11.07], "Ta77": [8.16, 4.51, 2.23], "Ta80": [9.83, 9.85, 2.43], "Ta82": [6.7, 10.29, 7.88], "Ta86": [1.41, 10.46, 4.9], "Ta90": [10.43, 1.34, 0.51], "Ta91": [0.65, 1.12, 2.94], "Ta103": [10.85, 6.98, 3.18]}}, {"charge": "0", "unpaired_electrons": 0, "lowest_of_the_charges_tried_at_fermi_levels": "above 1.70 eV", "unpaired_electrons_tried_in_either_method": [0], "starts": {"HSE06": 2, "r²SCAN": 6}, "largest_force_ev_per_angstrom": 0.019}]}